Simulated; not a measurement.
{"formula": "Au4In3Sb3", "space_group": "P3m1", "property": "orbital make-up of the electronic states", "method": {"name": "r²SCAN, with Löwdin's projections of the states", "program": "our DFT code", "known_error": "In our tests on 61 crystals, our DFT code and VASP agreed within 0.05 eV on a centre and 1 point on a share nine times in ten, but another choice of orbitals often changes a share by 10 to 60% of itself, and typically moves a centre by 0.1 eV, or by 0.3 for an early metal's d and 0.7 for a metal's p."}, "notes": ["Our DFT code projects the states on free atoms' orbitals, made orthogonal by Löwdin's method, and our own script averages over energy, so counts and shares are approximate.", "A shell's centre is the mean energy of the middle 80% of its filled states, over all its element's atoms, and its marks are the means around their 10% and 90% points. Its count includes its share of the bonds, so a formally empty shell has one too.", "Energies are from the Fermi level, and states are counted down to −12 eV, or −17 for In 5s, In 5p, Sb 5s and Sb 5p. A shell may have gaps between its marks, so its centre is a mean and needn't be a level. Weight in a distant band can pull a mark far out, and the centre too.", "Densities of states are of both spins, and are converged to about 5%, except beside narrow peaks and in dips. Those at the Fermi level are averaged over about 0.1 eV, so beside a steep edge they take in its tail.", "The rest of the states lies in shells that aren't named, such as most elements' outer s, or in no orbital, as between the atoms. Most metals' empty p shells aren't projected on, so their neighbours' counts and shares take in part of that weight.", "These states are calculated without spin–orbit coupling, which would split Au 5d, In 5p and Sb 5p."], "values": {"filled_shells": {"Au 5d": {"electrons_per_atom": 9.6, "centre_eV": -5.22, "lower_mark_eV": -6.4, "upper_mark_eV": -3.8}, "In 5s": {"electrons_per_atom": 1.3, "centre_eV": -5.54, "lower_mark_eV": -8.6, "upper_mark_eV": -1.1}, "In 5p": {"electrons_per_atom": 1.9, "centre_eV": -4.01, "lower_mark_eV": null, "upper_mark_eV": -0.8}, "Sb 5s": {"electrons_per_atom": 1.8, "centre_eV": -9.21, "lower_mark_eV": -11.1, "upper_mark_eV": -2.8}, "Sb 5p": {"electrons_per_atom": 3.3, "centre_eV": -3.46, "lower_mark_eV": -6.8, "upper_mark_eV": -0.7}}, "states_at_the_fermi_level_per_eV_per_atom": 0.33, "mean_states_per_eV_per_atom_in_ranges_from_the_fermi_level": {"−1.5 to 0 eV": 0.38, "−0.3 to 0 eV": 0.33, "0 to 0.3 eV": 0.33, "0 to 1.5 eV": 0.37}, "shares_at_the_fermi_level_percent": {"Sb 5p": 41, "In 5p": 20, "Au 5d": 12, "In 5s": 12, "Sb 5s": 4, "the rest": 11}, "states_at_the_fermi_level_per_eV_per_atom_of_its_element": {"Au 5d": 0.096, "In 5s": 0.13, "In 5p": 0.22, "Sb 5s": 0.046, "Sb 5p": 0.45}}, "structure": {"cell": {"a": 4.588, "c": 13.276}, "sites": [["Au", "1a", 0, 0, 0], ["Au", "1a", 0, 0, 0.2204], ["Au", "1b", "1/3", "2/3", 0.503], ["Au", "1b", "1/3", "2/3", 0.7194], ["In", "1a", 0, 0, 0.4332], ["In", "1a", 0, 0, 0.7834], ["In", "1b", "1/3", "2/3", 0.2904], ["Sb", "1b", "1/3", "2/3", 0.9305], ["Sb", "1c", "2/3", "1/3", 0.1274], ["Sb", "1c", "2/3", "1/3", 0.6022]], "relaxed_in": "r²SCAN", "starting_structure": "a calculated one, made by putting other elements into a structure from the Materials Project or the Crystallography Open Database and relaxing it with the learned potential PET-OMat"}, "ground_state": {"method": "r²SCAN", "program": "our DFT code", "energy_above_hull_meV_per_atom": 66, "magnetic_order": "none"}, "notes_on_the_results": {"notes": ["Part of In 5p lies far down, among the s bands, which pull its lower mark down to −9.3 eV, so that isn't given as a value.", "Within 1.5 eV of the Fermi level the density of states, per eV and atom and averaged over about 0.1 eV, is highest (0.49) at −1.15 eV. Within 1.5 eV of the Fermi level it is lowest (0.27) at +0.90 eV."]}, "run_times": {"this_property": ["Our DFT code, r²SCAN single point with density of states (10 atoms, 243 k-points, 1,445-point k-mesh for the density of states): 39 s on 16 vCPUs (AMD EPYC)."]}}